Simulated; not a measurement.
{"formula": "CuAs2O4", "space_group": "P4_2/mbc", "property": "the electronic and static permittivities, Born charges and optical vibrations at Γ", "method": {"name": "the dielectric response, starting from the crystal as relaxed in revPBE", "program": "our DFT code", "run_in": "revPBE", "as_run": ["Our DFT code calculated the response to a field and the vibrations at Γ by perturbation theory in revPBE, for the relaxed crystal, in its magnetic order."], "by_quantity": ["birefringence: revPBE, of the electrons alone, at long wavelengths; in size", "refractive index: revPBE, of the electrons alone, at long wavelengths"], "in_general": "Perturbation theory gives the electronic permittivity and, except in most magnets, the Born charges. Where it can't take the ground state's functional, another stands in. Harmonic vibrations give the ions' part. Against measurements, r²SCAN's electronic permittivity was typically 5% off (HSE06's 2%), at worst 31% high or 66% low, and the top frequency 3%. Across 120 crystals, r²SCAN's static permittivity was typically 4% off below 20, and 21% above. Our DFT code gives the electrons' response and force constants. A repeat uses VASP. Our own scripts take slopes where runs give only forces or Berry phases, impose symmetry and sum rules, find the modes, and apply Gonze and Lee's formulas.", "caveats": ["In our tests r²SCAN's ε∞ was 7% above measurement in GaAs, but 29% in Cu₂O, whose band edge has d states."]}, "notes": ["Our DFT code calculated the response to a field and the vibrations at Γ by perturbation theory in revPBE, for the relaxed crystal, in its magnetic order."], "caution": "Some of these results are doubtful; see the notes after them.", "values": {"electronic_permittivity": 3.05, "static_permittivity": null, "refractive_index": 1.747, "birefringence": 0.506, "lowest_optical_vibration_at_Γ_in_cm⁻¹": -19, "highest_vibration_at_Γ_without_the_longitudinal_shift_in_cm⁻¹": 736, "highest_vibration_at_Γ_with_the_longitudinal_shift_in_cm⁻¹": 736}, "structure": {"cell": {"a": 10.823, "c": 5.701}, "sites": [["Cu", "4d", 0, 0.5, 0.25], ["As", "8h", 0.1333, 0.2542, 0], ["O", "8g", 0.2591, 0.7591, 0.25], ["O", "8h", 0.0879, 0.4162, 0]], "relaxed_in": "revPBE", "starting_structure": "a measured one from the Crystallography Open Database"}, "notes_on_the_results": {"notes": ["Electronic permittivity ε∞, with the ions held: 2.44 in the plane of a and b and 4.28 along c, with a mean of 3.05. Well below the gap and above the vibrations, the mean gives a refractive index of 1.747, and the birefringence is 0.506, with the higher index for a field along c. In revPBE, whose gaps are usually too narrow, the least direct gap is only 1.10 eV, so the index and the figures that follow from it may be too large. In our tests r²SCAN's ε∞ was 7% above measurement in GaAs, but 29% in Cu₂O, whose band edge has d states.", "Born charges in e, as means over directions: Cu +1.46 (principal values +0.59, +1.54 and +2.25), As +2.43 (principal values +1.19, +2.21 and +3.89), O1 −1.85 (principal values −4.21, −1.05 and −0.31), O2 −1.30 (principal values −2.15, −1.34 and −0.43).", "The static permittivity is too unsure to count as a result. A polar vibration, at 9 cm⁻¹, is too near zero to tell whether the crystal would distort, since for such a vibration a real frequency under 29 cm⁻¹ can't be told from an imaginary one. As calculated, the static permittivity would be 3.71 in the plane of a and b and 15.4 along c, with a mean of 7.61.", "Optical vibrations at Γ, without the longitudinal shift, run from 19i to 736 cm⁻¹, and number 81. Other imaginary ones lie at 18i cm⁻¹. The lowest one's kinetic energy is 50% O and 47% As, and the highest one's 90% O. With the field that a long polar wave brings, the polar vibrations reach 725 cm⁻¹ at most, so the highest frequency is still the 736 of one that isn't polar.", "By site, the lowest vibration's kinetic energy is 50% O1 and 47% As."], "on_the_method": {"caveats": ["In revPBE, whose gaps are usually too narrow, the least direct gap is only 1.10 eV, so the index and the figures that follow from it may be too large.", "Other imaginary ones lie at 18i cm⁻¹.", "The static permittivity is too unsure to count as a result. A polar vibration, at 9 cm⁻¹, is too near zero to tell whether the crystal would distort, since for such a vibration a real frequency under 29 cm⁻¹ can't be told from an imaginary one."]}}, "run_times": {"this_calculation": ["Our DFT code, revPBE DFPT Γ-point phonons, permittivity and Born charges with their ground state (28 atoms, 32 k-points, 32-point k-mesh for the field's response in a reduced basis, spin-polarised): 36 min on 16 vCPUs (AMD EPYC)."]}}